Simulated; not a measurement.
{"subject": "A step of wet etching: the Si–O bond of SiH₃–OSiH₃, attacked in water by water, helped by H₃PO₄, with 3 further water molecules", "context": "The cluster is a free molecule that stands for one site of hydrogen silsesquioxane, with no lattice to hold it. The etchant is met in hot phosphoric acid. Clusters and etchants are crossed systematically, so this needn't be a workable etch, and one step's rate isn't a film's etch rate.", "cluster_smiles": "[SiH3][O:2][SiH3:1]", "etchant_smiles": "[OH2:3].OP(O)(O)=O", "numbered_atoms": "1 is the centre, 2 leaves it, and 3 or an atom like it attacks. Protons on N, O, S and halogens are free to move, so the names are of the starting forms.", "total_charge": 0, "method": {"search": "A learned potential (OrbMol-v2), with a correction for the solvent that we fitted to DFT, searched at random for the complexes, intermediates and saddles, with protons passing directly or by way of the other molecules. It kept only paths on which the named etchant breaks the named bond, though a water may bind the centre too, and which leave the cluster's other bonds whole. So an attack by another of the molecules, on another bond or on a capping group may be faster. Most of that search ran on a quicker network that we taught to copy the potential, which then refined the lowest. All structures are closed shells, so no path by way of radicals, or of the solid's own electrons and holes, was searched.", "structures_and_vibrations": "B3LYP-D4 in PySCF, in a C-PCM continuum of water with SMD's radii (but at least 2 Å for metals), then converged the lowest candidates, followed each saddle downhill to both its ends by relaxations in short steps, and gave the vibrations, by differences of its forces. Its basis is def2-SVP on H to F, and def2-TZVP on heavier atoms without the main groups' f functions, with diffuse functions on N, chalcogens and halogens. Every structure, vibration and energy here is from DFT or beyond. ", "energies": "Final energies are single points by PySCF, in the def2-TZVPD basis with density fitting, in SMD's continuum of water at 25 °C, with SMD18's radii for Br and I and at least 2 Å for each metal. Elements past Kr have def2's scalar-relativistic core potentials, and there is no other relativity, no spin–orbit coupling and no counterpoise correction. The second continuum is C-PCM, with 1.2 times the van der Waals radii (1.32 Å for H, and at least 2.4 Å for metals) and no surface tensions. The values in a vacuum are on the same structures. There most ions with two or more negative charges don't bind their last electrons, which only the basis holds in. CCSD(T) is a composite estimate of its basis limit in a vacuum, with ωB97M-V's solvation energy added: Hartree–Fock in quadruple zeta, MP2's correlation extrapolated from triple and quadruple zeta (both by PySCF), and Psi4's DLPNO-CCSD(T) less its local MP2 in triple zeta, with its normal cut-offs, but for a tight one on pairs and looser ones on triples. The bases are jun-cc-pV(n+d)Z for H, B to F and Al to Cl, cc-pwCVnZ for the d block, and aug-cc-pwCVnZ less its highest diffuse shell for the heavier p block, with core potentials from Cu on. The d block's outer cores and the heavier p block's d shells are correlated, and other cores are frozen. On 14 small reactions of ours, the local approximation was 0.014 eV (0.6% of their mean size) from canonical CCSD(T) on average, and at most 0.04 eV (3%), and bound every complex a little too weakly.", "charges_and_bond_orders": "Charges, Wiberg's bond orders (both in intrinsic atomic orbitals) and frontier levels are ωB97M-V's in SMD. Atoms are numbered by their lines in that point's own structure, and angles are in degrees.", "free_energies": "A free energy adds to each method's energy the zero-point and thermal terms of a rigid rotor and harmonic oscillator, with Grimme's free-rotor entropy for soft modes, at 1 mol/L. Each state is the lowest arrangement that was found for it, with no symmetry number or entropy of conformers, so values are for one bond. Changes of conformer and of hydrogen bonds, the moves of protons away from an intermediate's centre or within the reactants' and products' complexes, and a metal's uptake of water are all taken to be fast.", "barriers_and_rates": "The barrier is the largest rise in free energy along the path, from the separate reactants, their complex, or any intermediate that is reached before that rise's top. B3LYP-D4, with estimated thermal terms, judges which minima off the path are so reached. But where such a minimum seemed deep enough to raise the barrier, and its way in lay within about 30 kJ/mol of that top, ωB97M-V at 25 °C settles it for all methods. Every method's barrier is along the path that is lowest by ωB97M-V, which needn't be its own lowest. Rates are Eyring's, with no tunnelling or recrossing. The continuum is that of pure water at 25 °C at every temperature, which is a rough stand-in for a hot or concentrated bath, and its own entropy is counted in the energy. Bringing molecules together costs a gas's entropy here, so a barrier from the separate reactants probably grows too fast with temperature, by roughly 15 kJ/mol in 100 K, and these rates give no reliable activation energy."}, "known_errors": "These calculations missed their check against measurements, in every method. On 31 measured rates of molecules in water, ωB97M-V's barriers are 13 kJ/mol (17%) off on average, which is over a hundredfold in rate. It orders 49 of 53 clearly different pairs of molecules' rates rightly, but its differences are about as far off as the measured ones are large. Against 19 etch rates of Si, Ge and their compounds, each taken as one site's barrier, it's 27 kJ/mol (30%) off, and orders only 16 of 21 clear pairs rightly, so it doesn't predict selectivities. Its 22 activation energies are 30 kJ/mol (51%) too low on average. No molecule tested an oxidation, fluoride's attack on Si, or any bond of Si or Ge but Si–O, and nothing tested HfO₂, ZrO₂, a low-k film or any III–V compound but AlN. For Si–O bonds, ωB97M-V's barriers are 13 kJ/mol (19%) too high on average for four methylsiloxanes with H₃O⁺ and OH⁻, but 30 (30%) too low against six etch rates of silica. Water's own path also runs in such a bath, so a barrier above water's doesn't mean that this etchant slows the step. In our own tests, three new searches in place of the one, with an earlier and less thorough way of following them up, moved 102 barriers by 4 kJ/mol (6%) on average, 13 of them by over 10, and by at most 26. Converging and vibrating the structures again in a triple-zeta basis on every atom moved 21 smaller cases' barriers by 1.2 kJ/mol (1.4%) on average, and by at most 4. The forces leave out the grid's response. Adding it, on a finer grid, moved 34 structures' free energies by 0.3 kJ/mol on average (0.4% of a typical barrier), and by at most 3.", "separate_reactants": {"about": "The zero of every level is the cluster alone at 1 mol/L, and the etchant together with its waters at 1 mol/L, each in the continuum.", "cluster": {"centre": "Si3", "centre's_charge": 1.05, "centre's_neighbours": [{"atoms": "Si3–O2", "group": "O(Si), which leaves", "length_ang": 1.645, "bond_order": 0.73, "charge": -1.02, "hydrogen_bonds_accepted": 0}, {"atoms": "Si3–H7", "group": "H", "length_ang": 1.48, "bond_order": 0.92, "charge": -0.17, "angle_from_the_leaving_atom": 108}, {"atoms": "Si3–H8", "group": "H", "length_ang": 1.483, "bond_order": 0.91, "charge": -0.18, "angle_from_the_leaving_atom": 110}, {"atoms": "Si3–H9", "group": "H", "length_ang": 1.483, "bond_order": 0.91, "charge": -0.18, "angle_from_the_leaving_atom": 110}], "highest_filled_eV": -10.886, "lowest_empty_eV": 0.977, "imaginary_modes_counted_as_real_per_cm": ["21i"]}, "etchant_with_its_waters": {"molecules": "H₃PO₄ + 4 H₂O", "highest_filled_eV": -11.133}}, "mechanism": "direct: no adduct of the new group was found to lie on the path", "lowest_path_found": [{"point": "the reactants' complex", "molecules": "H₃PO₄ + Si₂H₆O + 4 H₂O", "free_energy_at_25_C_kJ_per_mol": {"ωB97M-V": 29.8, "PBE0-D3(BJ)": 25.5, "r²SCAN-D4": 27.9, "LC-ωPBE-D3(BJ)": 28.1, "ωB97M-V in C-PCM": 35.8}, "energy_without_thermal_terms_by_ωB97M-V_kJ_per_mol": -26.2, "centre": "Si3", "centre's_charge": 1.03, "centre's_neighbours": [{"atoms": "Si3–O2", "group": "O(Si), which leaves", "length_ang": 1.662, "bond_order": 0.71, "charge": -1.0, "hydrogen_bonds_accepted": 1}, {"atoms": "Si3–H16", "group": "H", "length_ang": 1.483, "bond_order": 0.91, "charge": -0.18, "angle_from_the_leaving_atom": 110}, {"atoms": "Si3–H17", "group": "H", "length_ang": 1.478, "bond_order": 0.93, "charge": -0.16, "angle_from_the_leaving_atom": 107}, {"atoms": "Si3–H18", "group": "H", "length_ang": 1.482, "bond_order": 0.92, "charge": -0.17, "angle_from_the_leaving_atom": 110}], "imaginary_modes_counted_as_real_per_cm": ["30i"]}, {"point": "saddle 1", "what": "Between the two ends of its descents, Si3–O12 forms, Si3–O2 breaks, H24 moves from O10 to O2, H25 moves from O7 to O10 and H29 moves from O12 to O11.", "unstable_mode_per_cm": "514i", "that_mode_mostly_changes": ["O11–H29", "O12–H29"], "free_energy_at_25_C_kJ_per_mol": {"ωB97M-V": 76.9, "PBE0-D3(BJ)": 70.1, "r²SCAN-D4": 69.9, "LC-ωPBE-D3(BJ)": 71.3, "ωB97M-V in C-PCM": 85.0}, "energy_without_thermal_terms_by_ωB97M-V_kJ_per_mol": 26.0, "centre": "Si3", "centre's_charge": 0.98, "centre's_neighbours": [{"atoms": "Si3–O2", "group": "OH(Si), which leaves", "length_ang": 2.054, "bond_order": 0.32, "charge": -0.86, "hydrogen_bonds_accepted": 0}, {"atoms": "Si3–O12", "group": "OH₂", "length_ang": 1.833, "bond_order": 0.48, "charge": -0.77, "hydrogen_bonds_accepted": 0, "angle_from_the_leaving_atom": 178}, {"atoms": "Si3–H16", "group": "H", "length_ang": 1.47, "bond_order": 0.92, "charge": -0.17, "angle_from_the_leaving_atom": 87}, {"atoms": "Si3–H17", "group": "H", "length_ang": 1.472, "bond_order": 0.91, "charge": -0.18, "angle_from_the_leaving_atom": 85}, {"atoms": "Si3–H18", "group": "H", "length_ang": 1.476, "bond_order": 0.92, "charge": -0.17, "angle_from_the_leaving_atom": 85}], "other_changing_bonds": [{"atoms": "O2–H24", "length_ang": 1.038, "bond_order": 0.62}, {"atoms": "O10–H24", "length_ang": 1.498, "bond_order": 0.2}, {"atoms": "O11–H29", "length_ang": 1.248, "bond_order": 0.38}, {"atoms": "O12–H29", "length_ang": 1.173, "bond_order": 0.46}], "other_imaginary_modes_counted_as_real_per_cm": ["38i"]}, {"point": "the products' complex", "molecules": "H₃PO₄ + 2 SiH₄O + 3 H₂O", "free_energy_at_25_C_kJ_per_mol": {"ωB97M-V": 35.3, "PBE0-D3(BJ)": 27.3, "r²SCAN-D4": 27.1, "LC-ωPBE-D3(BJ)": 33.6, "ωB97M-V in C-PCM": 34.7}, "energy_without_thermal_terms_by_ωB97M-V_kJ_per_mol": -16.5, "centre": "Si3", "centre's_charge": 1.04, "centre's_neighbours": [{"atoms": "Si3–O2", "group": "OH(Si), which leaves", "length_ang": 3.936, "bond_order": 0, "charge": -0.87, "hydrogen_bonds_accepted": 2}, {"atoms": "Si3–O12", "group": "OH", "length_ang": 1.664, "bond_order": 0.73, "charge": -0.88, "hydrogen_bonds_accepted": 1}, {"atoms": "Si3–H16", "group": "H", "length_ang": 1.479, "bond_order": 0.94, "charge": -0.16}, {"atoms": "Si3–H17", "group": "H", "length_ang": 1.484, "bond_order": 0.91, "charge": -0.18}, {"atoms": "Si3–H18", "group": "H", "length_ang": 1.483, "bond_order": 0.91, "charge": -0.18}]}], "barrier": {"at_25_C_kJ_per_mol": {"ωB97M-V": 76.9, "PBE0-D3(BJ)": 70.1, "r²SCAN-D4": 69.9, "LC-ωPBE-D3(BJ)": 71.3, "ωB97M-V in C-PCM": 85.0}, "range_over_the_methods_kJ_per_mol": 15.1, "that_range_as_percent_of_ωB97M-V's_barrier": 20, "by_ωB97M-V_it_runs": "from the separate reactants to saddle 1", "its_parts_by_ωB97M-V_kJ_per_mol": {"energy_in_a_vacuum": 42.2, "the_continuum": -16.2, "zero_point_energy": 0.0, "thermal_enthalpy": -0.9, "minus_T_times_entropy": 51.9}, "the_same_rise_by_the_structures'_B3LYP-D4_kJ_per_mol": 76.7}, "rates": [{"celsius": 25, "barrier_by_ωB97M-V_kJ_per_mol": 76.9, "log10_of_the_rate_per_second_with_1_mol_per_L_of_etchant": {"ωB97M-V": -0.7, "PBE0-D3(BJ)": 0.5, "r²SCAN-D4": 0.6, "LC-ωPBE-D3(BJ)": 0.3, "ωB97M-V in C-PCM": -2.1}, "log10_of_the_dilute_rate_constant_from_the_separate_reactants_by_ωB97M-V_L_per_mol_s": -0.7}, {"celsius": 80, "barrier_by_ωB97M-V_kJ_per_mol": 87.0, "log10_of_the_rate_per_second_with_1_mol_per_L_of_etchant": {"ωB97M-V": 0.0, "PBE0-D3(BJ)": 1.0, "r²SCAN-D4": 1.0, "LC-ωPBE-D3(BJ)": 0.8, "ωB97M-V in C-PCM": -1.2}}, {"celsius": 160, "barrier_by_ωB97M-V_kJ_per_mol": 101.6, "log10_of_the_rate_per_second_with_1_mol_per_L_of_etchant": {"ωB97M-V": 0.7, "PBE0-D3(BJ)": 1.5, "r²SCAN-D4": 1.6, "LC-ωPBE-D3(BJ)": 1.4, "ωB97M-V in C-PCM": -0.3}}], "another_path": {"mechanism": "associative: the centre takes a new group, and the bond breaks afterwards", "points": ["the reactants' complex", {"point": "saddle 2", "what": "Between the two ends of its descents, Si3–O12 forms, H22 moves from O7 to O10 and H24 moves from O10 to O2.", "unstable_mode_per_cm": "565i", "that_mode_mostly_changes": ["O10–H24", "O2–H24"], "free_energy_at_25_C_kJ_per_mol": {"ωB97M-V": 76.7, "PBE0-D3(BJ)": 70.5, "r²SCAN-D4": 70.0, "LC-ωPBE-D3(BJ)": 70.8, "ωB97M-V in C-PCM": 81.6}, "energy_without_thermal_terms_by_ωB97M-V_kJ_per_mol": 22.4, "note": "By ωB97M-V, with the thermal terms, it lies under a neighbouring minimum, and so is no barrier from that side.", "centre": "Si3", "centre's_charge": 0.96, "centre's_neighbours": [{"atoms": "Si3–O2", "group": "OH(Si), which leaves", "length_ang": 1.89, "bond_order": 0.41, "charge": -0.91, "hydrogen_bonds_accepted": 0}, {"atoms": "Si3–O12", "group": "OH₂", "length_ang": 1.945, "bond_order": 0.39, "charge": -0.73, "hydrogen_bonds_accepted": 0, "angle_from_the_leaving_atom": 175}, {"atoms": "Si3–H16", "group": "H", "length_ang": 1.473, "bond_order": 0.91, "charge": -0.18, "angle_from_the_leaving_atom": 89}, {"atoms": "Si3–H17", "group": "H", "length_ang": 1.473, "bond_order": 0.92, "charge": -0.17, "angle_from_the_leaving_atom": 90}, {"atoms": "Si3–H18", "group": "H", "length_ang": 1.476, "bond_order": 0.92, "charge": -0.16, "angle_from_the_leaving_atom": 94}], "other_changing_bonds": [{"atoms": "O2–H24", "length_ang": 1.182, "bond_order": 0.44}, {"atoms": "O7–H22", "length_ang": 1.552, "bond_order": 0.17}, {"atoms": "O10–H22", "length_ang": 1.023, "bond_order": 0.66}, {"atoms": "O10–H24", "length_ang": 1.237, "bond_order": 0.39}], "other_imaginary_modes_counted_as_real_per_cm": ["15i"]}, {"point": "intermediate 1", "what": "an adduct", "molecules": "H₂PO₄⁻ + Si₂H₉O₂⁺ + 3 H₂O", "free_energy_at_25_C_kJ_per_mol": {"ωB97M-V": 77.8, "PBE0-D3(BJ)": 74.8, "r²SCAN-D4": 76.4, "LC-ωPBE-D3(BJ)": 74.2, "ωB97M-V in C-PCM": 81.7}, "energy_without_thermal_terms_by_ωB97M-V_kJ_per_mol": 18.3, "centre": "Si3", "centre's_charge": 0.96, "centre's_neighbours": [{"atoms": "Si3–O2", "group": "OH(Si), which leaves", "length_ang": 2.019, "bond_order": 0.33, "charge": -0.86, "hydrogen_bonds_accepted": 0}, {"atoms": "Si3–O12", "group": "OH₂", "length_ang": 1.863, "bond_order": 0.45, "charge": -0.73, "hydrogen_bonds_accepted": 0, "angle_from_the_leaving_atom": 175}, {"atoms": "Si3–H16", "group": "H", "length_ang": 1.471, "bond_order": 0.92, "charge": -0.18, "angle_from_the_leaving_atom": 86}, {"atoms": "Si3–H17", "group": "H", "length_ang": 1.469, "bond_order": 0.93, "charge": -0.17, "angle_from_the_leaving_atom": 86}, {"atoms": "Si3–H18", "group": "H", "length_ang": 1.473, "bond_order": 0.92, "charge": -0.16, "angle_from_the_leaving_atom": 89}]}, {"point": "saddle 3", "what": "Between the two ends of its descents, Si3–O2 breaks, H26 moves from O11 to O7 and H29 moves from O12 to O11.", "unstable_mode_per_cm": "472i", "that_mode_mostly_changes": ["O11–H29", "O12–H29"], "free_energy_at_25_C_kJ_per_mol": {"ωB97M-V": 76.3, "PBE0-D3(BJ)": 69.4, "r²SCAN-D4": 69.0, "LC-ωPBE-D3(BJ)": 70.9, "ωB97M-V in C-PCM": 83.0}, "energy_without_thermal_terms_by_ωB97M-V_kJ_per_mol": 25.5, "note": "By ωB97M-V, with the thermal terms, it lies under a neighbouring minimum, and so is no barrier from that side.", "centre": "Si3", "centre's_charge": 0.98, "centre's_neighbours": [{"atoms": "Si3–O2", "group": "OH(Si), which leaves", "length_ang": 2.124, "bond_order": 0.28, "charge": -0.86, "hydrogen_bonds_accepted": 0}, {"atoms": "Si3–O12", "group": "OH₂", "length_ang": 1.806, "bond_order": 0.5, "charge": -0.77, "hydrogen_bonds_accepted": 0, "angle_from_the_leaving_atom": 176}, {"atoms": "Si3–H16", "group": "H", "length_ang": 1.471, "bond_order": 0.92, "charge": -0.18, "angle_from_the_leaving_atom": 85}, {"atoms": "Si3–H17", "group": "H", "length_ang": 1.468, "bond_order": 0.93, "charge": -0.17, "angle_from_the_leaving_atom": 84}, {"atoms": "Si3–H18", "group": "H", "length_ang": 1.476, "bond_order": 0.91, "charge": -0.17, "angle_from_the_leaving_atom": 84}], "other_changing_bonds": [{"atoms": "O7–H26", "length_ang": 1.536, "bond_order": 0.18}, {"atoms": "O11–H26", "length_ang": 1.025, "bond_order": 0.65}, {"atoms": "O11–H29", "length_ang": 1.241, "bond_order": 0.39}, {"atoms": "O12–H29", "length_ang": 1.173, "bond_order": 0.45}]}, "the products' complex"], "barrier_at_25_C_kJ_per_mol": {"ωB97M-V": 77.8, "PBE0-D3(BJ)": 74.8, "r²SCAN-D4": 76.4, "LC-ωPBE-D3(BJ)": 74.2, "ωB97M-V in C-PCM": 83.0}}, "net_reaction": {"about": "That bond's reaction with the neutral reagent, between separate molecules in the continuum with no explicit water, each at 1 mol/L but for water, which is pure. Against eight measured equilibria, ωB97M-V's net reactions are 28 kJ/mol (109%) too favourable for the four in which HF replaces a borate's OH, and 6 (47%) off on average for the rest.", "smiles": "O + [SiH3]O[SiH3] >> O[SiH3] + O[SiH3]", "free_energy_at_25_C_kJ_per_mol": {"ωB97M-V": 6.2, "PBE0-D3(BJ)": 6.6, "r²SCAN-D4": 5.5, "LC-ωPBE-D3(BJ)": 7.9, "CCSD(T)": 8.7, "ωB97M-V in C-PCM": 7.0}, "energy_without_thermal_terms_by_ωB97M-V_kJ_per_mol": 16.9}, "starts_in_the_search": 9538, "series": ["Si–OSiH₃, with OH or H on the centre, in which what changes is the number of H groups on the centre", "Si–OSiH₃, with OSiH₃ or H on the centre, in which what changes is the number of H groups on the centre", "SiH₃–OSiH₃ with each etchant"], "structures_ang": {"the separate cluster": ["Si -0.188 1.116 -1.108", "O 0.311 0.288 0.223", "Si 0.234 -1.075 1.139", "H 0.603 0.690 -2.288", "H -1.626 0.852 -1.357", "H 0.024 2.560 -0.858", "H 0.713 -0.742 2.499", "H -1.166 -1.562 1.203", "H 1.095 -2.128 0.547"], "the reactants' complex": ["Si -2.563 0.691 -0.866", "O -1.443 -0.241 -1.671", "Si -0.503 -0.165 -3.039", "O -1.779 -2.035 2.374", "O 0.166 0.844 1.197", "P 1.175 -0.164 1.855", "O 0.376 -0.789 3.048", "O 1.473 -1.298 0.797", "O 2.455 0.434 2.313", "O -0.719 -2.447 -0.124", "O 3.643 2.295 0.699", "O 1.193 2.550 -0.437", "H -2.853 0.022 0.418", "H -3.794 0.772 -1.689", "H -2.023 2.051 -0.651", "H 0.336 1.057 -2.996", "H 0.347 -1.375 -3.045", "H -1.371 -0.131 -4.239", "H -1.536 -2.273 1.448", "H -2.525 -1.421 2.288", "H 0.555 1.490 0.505", "H -0.500 -1.263 2.813", "H 0.669 -1.772 0.421", "H -0.668 -3.289 -0.603", "H -1.066 -1.784 -0.759", "H 4.317 1.859 0.155", "H 3.302 1.590 1.303", "H 1.191 2.271 -1.365", "H 2.144 2.523 -0.150"], "saddle 1": ["Si -3.073 -0.600 -2.874", "O -1.798 -0.616 -1.788", "Si -0.291 0.769 -1.617", "O 0.838 2.098 2.696", "O 2.087 -1.878 2.993", "P 1.479 -1.427 1.565", "O 0.867 -2.611 0.875", "O 0.272 -0.442 1.913", "O 2.602 -0.694 0.887", "O -1.568 -2.547 -0.161", "O 2.445 1.867 0.494", "O 1.016 2.043 -1.451", "H -3.974 -1.719 -2.517", "H -2.551 -0.767 -4.250", "H -3.772 0.700 -2.761", "H -0.916 1.171 -0.348", "H 0.617 -0.390 -1.643", "H -0.800 1.306 -2.893", "H 1.241 2.231 3.569", "H 0.058 2.676 2.681", "H 1.485 -2.437 3.512", "H -2.180 -2.442 0.584", "H 0.517 0.462 2.240", "H -1.716 -1.402 -1.116", "H -0.652 -2.558 0.246", "H 2.567 0.871 0.634", "H 1.913 2.143 1.280", "H 1.567 2.212 -2.233", "H 1.718 1.981 -0.514"], "the products' complex": ["Si -1.971 0.787 2.489", "O -1.305 0.634 0.971", "Si -0.469 4.079 -0.740", "O 1.205 -3.100 1.629", "O 0.895 -0.670 0.371", "P 1.231 -0.660 -1.092", "O 1.445 0.790 -1.655", "O 0.125 -1.376 -1.949", "O 2.567 -1.358 -1.466", "O 2.919 -3.645 -0.399", "O -2.289 -0.708 -1.267", "O -0.447 2.419 -0.860", "H -3.178 1.626 2.323", "H -1.013 1.441 3.414", "H -2.340 -0.545 3.028", "H 0.347 4.574 -1.869", "H 0.113 4.519 0.552", "H -1.859 4.586 -0.845", "H 0.998 -2.216 1.243", "H 0.374 -3.597 1.587", "H -0.457 0.109 0.849", "H 3.818 -3.755 -0.051", "H -0.836 -1.126 -1.711", "H 2.329 -3.575 0.399", "H 2.734 -2.291 -1.049", "H 0.737 1.456 -1.383", "H -2.118 -0.169 -0.462", "H -0.870 1.867 -0.152", "H -2.684 -0.095 -1.907"], "saddle 2": ["Si -2.786 -1.208 -3.123", "O -1.700 -1.095 -1.863", "Si -0.264 0.103 -1.589", "O 1.262 2.377 2.651", "O 2.602 -1.586 2.697", "P 1.557 -1.106 1.565", "O 0.796 -2.299 1.057", "O 0.502 -0.178 2.319", "O 2.386 -0.300 0.605", "O -1.513 -2.650 -0.025", "O 0.756 3.441 0.122", "O 1.284 1.215 -1.202", "H -3.619 -2.408 -2.882", "H -2.049 -1.334 -4.402", "H -3.629 0.010 -3.160", "H -0.756 0.346 -0.222", "H 0.701 -0.967 -1.895", "H -0.696 1.012 -2.668", "H 2.210 2.458 2.848", "H 0.814 2.814 3.394", "H 2.216 -2.186 3.357", "H -0.611 -2.485 0.429", "H 0.810 0.757 2.478", "H -1.665 -1.880 -0.980", "H -2.197 -2.468 0.641", "H 0.889 3.134 1.049", "H -0.178 3.695 0.069", "H 1.809 0.694 -0.510", "H 1.068 2.094 -0.760"], "intermediate 1": ["Si -3.221 -0.865 -2.909", "O -1.870 -1.087 -1.939", "Si -0.284 0.108 -1.573", "O 1.418 2.310 2.608", "O 2.656 -1.621 2.661", "P 1.585 -1.193 1.533", "O 0.804 -2.391 1.085", "O 0.556 -0.218 2.265", "O 2.403 -0.428 0.525", "O -1.547 -2.826 -0.116", "O 0.845 3.315 0.089", "O 1.253 1.084 -1.180", "H -4.061 -2.075 -2.781", "H -2.754 -0.677 -4.299", "H -3.956 0.338 -2.456", "H -0.878 0.326 -0.245", "H 0.536 -1.077 -1.860", "H -0.718 0.985 -2.675", "H 2.368 2.345 2.805", "H 0.990 2.760 3.355", "H 2.284 -2.190 3.357", "H -0.683 -2.634 0.348", "H 0.897 0.704 2.424", "H -1.829 -1.836 -1.224", "H -2.229 -2.764 0.571", "H 1.465 4.028 -0.132", "H 1.063 3.053 1.015", "H 1.797 0.533 -0.504", "H 1.111 1.993 -0.746"], "saddle 3": ["Si 0.816 2.913 -2.610", "O 0.637 1.620 -1.565", "Si -0.902 0.156 -1.570", "O -0.196 1.732 2.343", "O 0.916 -2.017 3.429", "P 0.576 -1.793 1.865", "O 0.113 -3.095 1.266", "O -0.678 -0.817 1.836", "O 1.804 -1.145 1.295", "O 1.930 1.393 0.648", "O -1.814 -3.254 -0.412", "O -2.130 -1.168 -1.585", "H 1.913 3.764 -2.097", "H -0.454 3.672 -2.662", "H 1.139 2.394 -3.958", "H -1.499 0.969 -0.499", "H 0.199 -0.774 -1.291", "H -1.127 0.621 -2.952", "H 0.061 1.902 3.262", "H 0.636 1.814 1.820", "H 0.222 -2.494 3.914", "H 2.841 1.721 0.695", "H -0.495 0.143 2.075", "H 1.200 1.573 -0.716", "H 1.952 0.418 0.889", "H -1.036 -3.186 0.251", "H -1.578 -3.947 -1.051", "H -3.073 -0.936 -1.608", "H -1.976 -2.180 -1.013"]}, "run_times": ["search by a learned potential (OrbMol-v2) plus a model of solvation (29 atoms): 735 s on 32 vCPUs (AMD EPYC).", "convergence of saddles, with the descents to their ends, by B3LYP-D4 in C-PCM water, in PySCF, 8 runs (29 atoms): 515 to 1,920 s each on 8 vCPUs (AMD EPYC, Intel Xeon).", "relaxation of the lowest candidates by B3LYP-D4 in C-PCM water, in PySCF, 4 runs (20 to 29 atoms): 182 to 777 s each on 8 vCPUs (AMD EPYC, Intel Xeon).", "vibrations by B3LYP-D4 in C-PCM water, in PySCF, 6 runs (29 atoms): 521 to 781 s each on 32 vCPUs (AMD EPYC, Intel Xeon).", "search by a learned potential (OrbMol-v2) plus a model of solvation, 3 runs (3 to 9 atoms): 10 to 188 s each on 4 vCPUs (AMD EPYC, Intel Xeon).", "relaxation of the lowest candidates by B3LYP-D4 in C-PCM water, in PySCF, 3 runs (3 to 9 atoms): 17 to 113 s each on 4 vCPUs (AMD EPYC).", "vibrations by B3LYP-D4 in C-PCM water, in PySCF, 3 runs (3 to 9 atoms): 7 to 81 s each on 4 vCPUs (AMD EPYC).", "search by a learned potential (OrbMol-v2) plus a model of solvation (20 atoms): 636 s on 16 vCPUs (Intel Xeon).", "vibrations by B3LYP-D4 in C-PCM water, in PySCF (20 atoms): 343 s on 16 vCPUs (AMD EPYC).", "def2-TZVPD single points in PySCF, in four functionals in SMD water, and in ωB97M-V also in C-PCM and a vacuum, 6 runs (29 atoms): 502 to 751 s each on 8 vCPUs (AMD EPYC, Intel Xeon).", "def2-TZVPD single points in PySCF, in four functionals in SMD water, and in ωB97M-V also in C-PCM and a vacuum, 4 runs (3 to 20 atoms): 18 to 464 s each on 4 vCPUs (AMD EPYC, Intel Xeon)."]}